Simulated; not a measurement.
{"formula": "La2SnS5", "space_group": "Pbam", "property": "Seebeck coefficient against doping and temperature", "of": {"carriers": "electrons"}, "method": {"name": "Boltzmann equation at a constant relaxation time, on r²SCAN's bands with spin–orbit coupling", "program": "The DFT code and BoltzTraP2 26.3.1", "known_error": "In our tests on 18 doped crystals with gaps under 1 eV in r²SCAN, it missed 76 measured coefficients by 24 μV/K in the median, and nine in ten by under 100. Our checks add no k-points between the lines that a note describes, so a value can occasionally be off by several times what they show, above all where many bands cross near an edge, as in a supercell."}, "notes": ["The undoped values hang on the gap, and the coefficient above all on the assumption that electrons and holes have the same relaxation time.", "Each mass is that of one parabolic band with as many electrons and the same conductivity or Seebeck coefficient. Those are of the electrons alone, and count the undoped crystal's own among them.", "The values without an axis are for grains of all orientations side by side.", "While one sign of carrier conducts, the coefficient depends on how the relaxation time changes with energy, and not on its length. The second set of values has scattering in proportion to the density of states, which in doped crystals missed measurements by more, nearly always falling short, and sometimes had the wrong sign.", "Doping only moves the Fermi level in the static crystal's bands, which is crude at 10²¹ per cm³. Phonon drag and polarons are left out, and whether the crystal can be so doped or so heated isn't calculated."], "caution": "Some of these results are doubtful; see the notes after them.", "values": {"net_doping_per_cm3": [1e+18, 1e+19, 1e+20, 1e+21], "seebeck_coefficient_microvolt_per_K": {"300 K": [-274, -118, -40, null], "600 K": [-117, -173, -82, null], "900 K": [-80, -118, -120, null]}, "seebeck_coefficient_with_scattering_by_density_of_states_microvolt_per_K": {"300 K": [-222, -66, -3, null], "600 K": [-186, -123, -14, null], "900 K": [-136, -121, -34, null]}, "seebeck_coefficient_by_axis_microvolt_per_K": {"a": {"300 K": [-259, -105, -24, null], "600 K": [-29, -135, -52, null], "900 K": [30, -24, -79, null]}, "b": {"300 K": [-281, -120, -42, null], "600 K": [-215, -192, -85, null], "900 K": [-183, -187, -124, null]}, "c": {"300 K": [-281, -126, -47, null], "600 K": [-118, -186, -93, null], "900 K": [-87, -130, -134, null]}}, "conductivity_over_relaxation_time_1e18_per_ohm_m_s": {"300 K": [0.13, 1.2, 7.3, null], "600 K": [0.53, 1.1, 7.0, null], "900 K": [1.7, 1.9, 6.5, null]}, "conductivity_over_relaxation_time_by_axis_1e18_per_ohm_m_s": {"a": {"300 K": [0.14, 1.1, 4.6, null], "600 K": [0.53, 0.96, 4.3, null], "900 K": [1.5, 1.6, 3.8, null]}, "b": {"300 K": [0.13, 1.2, 7.8, null], "600 K": [0.47, 1.1, 7.5, null], "900 K": [1.5, 1.8, 7.0, null]}, "c": {"300 K": [0.13, 1.2, 9.6, null], "600 K": [0.6, 1.3, 9.2, null], "900 K": [2.0, 2.4, 8.8, null]}}, "undoped_seebeck_coefficient_microvolt_per_K": {"300 K": -178, "600 K": -92, "900 K": -75}, "undoped_seebeck_coefficient_with_scattering_by_density_of_states_microvolt_per_K": {"300 K": -361, "600 K": -193, "900 K": -138}, "undoped_seebeck_coefficient_by_axis_microvolt_per_K": {"a": {"300 K": -92, "600 K": 5, "900 K": 37}, "b": {"300 K": -327, "600 K": -209, "900 K": -182}, "c": {"300 K": -150, "600 K": -90, "900 K": -81}}, "undoped_conductivity_over_relaxation_time_1e18_per_ohm_m_s": {"300 K": 0.027, "600 K": 0.5, "900 K": 1.6}, "undoped_conductivity_over_relaxation_time_by_axis_1e18_per_ohm_m_s": {"a": {"300 K": 0.03, "600 K": 0.51, "900 K": 1.5}, "b": {"300 K": 0.022, "600 K": 0.43, "900 K": 1.4}, "c": {"300 K": 0.028, "600 K": 0.56, "900 K": 2.0}}, "undoped_carriers_of_each_sign_per_cm3": {"300 K": 1.5e+17, "600 K": 3.6e+18, "900 K": 1.5e+19}, "fermi_level_above_the_conduction_band_bottom_eV": {"300 K": [-0.01, 0.07, 0.28, null], "600 K": [-0.02, 0.04, 0.26, null], "900 K": [0.02, 0.04, 0.23, null]}, "conductivity_mass_in_electron_masses": {"300 K": [0.22, 0.24, 0.38, null], "600 K": [0.27, 0.28, 0.4, null], "900 K": [0.34, 0.35, 0.44, null]}, "seebeck_mass_in_electron_masses": {"300 K": [0.19, 0.2, 0.29, null], "600 K": [0.22, 0.23, 0.31, null], "900 K": [0.27, 0.27, 0.34, null]}, "highest_power_factor_over_relaxation_time_1e10_W_per_m_K2_s": {"300 K": 1.6, "600 K": 5.4, "900 K": 12}, "doping_at_that_power_factor_per_cm3": {"300 K": 8e+18, "600 K": 4e+20, "900 K": 5e+20}, "seebeck_coefficient_at_that_power_factor_microvolt_per_K": {"300 K": -133, "600 K": -53, "900 K": -76}, "with_a_coefficient_of_at_least_100_microvolt_per_K": {"highest_power_factor_over_relaxation_time_1e10_W_per_m_K2_s": {"600 K": 4.7, "900 K": 10}, "doping_at_that_power_factor_per_cm3": {"600 K": 6e+19, "900 K": 2e+20}, "seebeck_coefficient_at_that_power_factor_microvolt_per_K": {"600 K": -102, "900 K": -101}}, "gap_of_these_bands_eV": 0.21}, "structure": {"cell": {"a": 7.978, "b": 11.352, "c": 4.024}, "sites": [["La", "4g", 0.0742, 0.3312, 0], ["Sn", "2b", 0, 0, 0.5], ["S", "2d", 0, 0.5, 0.5], ["S", "4g", 0.1867, 0.0697, 0], ["S", "4h", 0.1431, 0.7987, 0.5]], "relaxed_in": "r²SCAN", "starting_structure": "a calculated one from the Materials Project"}, "ground_state": {"method": "r²SCAN", "program": "dft", "energy_above_hull_meV_per_atom": 0, "magnetic_order": "none"}, "notes_on_the_results": {"notes": ["The undoped crystal's own electrons and holes change the coefficient by 10 μV/K or more up to 10¹⁹ per cm³ at 600 K and up to 10¹⁹ at 900 K, and the second set's often at heavier doping and lower temperature too. Those values hang on the gap, and on giving electrons and holes the same relaxation time. r²SCAN usually makes a gap too narrow. HSE06 gives these bands a gap of 0.60 eV.", "The bands have a gap of 0.21 eV, against a gap of 0.20 eV without spin–orbit coupling. r²SCAN puts empty f bands too low and filled ones too high, so these results would be unreliable if the narrow f bands of La lay near a band edge, which this calculation doesn't tell.", "Within 0.3 eV of their bottom, the conduction bands have minima at Γ (one valley).", "The sums count the calculated bands' states within 1.2 eV of the band edges, with BoltzTraP2's limit on the Fermi function's argument (fd._FD_XMAX) set to 60. For the second set, our script finds the mean squared velocity at each energy in bins of 0.005 meV, on up to eight randomly shifted k-meshes.", "BoltzTraP2 interpolated the bands from 308 k-points that symmetry leaves distinct, and misses further points near the edges by about 1 meV. The crystal's lattice planes lie up to 11.4 Å apart, so each k-point near a band edge was put on a line of 12 across the zone, at right angles to those planes. As a check, the sums were repeated with lines of half as many, and with a Fourier series that is smoother from one line to the next, and on a coarser mesh of the interpolated bands, each time with other random shifts. That changes the given tables of Seebeck coefficients and conductivities by 4% or less, with a coefficient's size taken as at least 86 μV/K and at most 500.", "A null Seebeck coefficient at one doping is where the Fermi level would lie over 0.5 eV beyond the gap, which wasn't calculated.", "The highest power factor is sought among the dopings of 10¹⁷ to 10²¹ per cm³ that give the coefficient the carriers' own sign, and leave the Fermi level within 0.5 eV of the gap. At 600 and 900 K it is still rising at one of those limits. At 600 and 900 K its coefficient is under 100 μV/K in size, so the carriers' own conduction of heat would leave a poor thermoelectric.", "The remaining notes are on the crystal's structure and ground state.", "In r²SCAN, a gap as narrow as this crystal's is often half the real one, or less."]}, "run_times": {"this_property": ["r²SCAN+SOC single point with band energies, 3 runs (16 atoms, 60 k-points): from 28 s (bands at 30 k-points) to 67 s (bands at 76 k-points) on 16 vCPUs (AMD EPYC), summing to 2.4 min.", "r²SCAN+SOC single point with band energies (16 atoms, 60 k-points, bands at 189 k-points): 18 min on 16 vCPUs (Intel Xeon).", "BoltzTraP2, band interpolation and Boltzmann transport, 4 runs (16 atoms, 7 bands): from 5 s (229 irreducible k-points) to 17 s (308 irreducible k-points) on 4 vCPUs (Intel Xeon), summing to 34 s.", "BoltzTraP2, band interpolation and search for valleys (16 atoms, 7 bands, 125 irreducible k-points): 2 s on 4 vCPUs (Intel Xeon).", "Together these used 5.5 vCPU-hours."]}}